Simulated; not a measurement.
{"formula": "CsPbBr3", "space_group": "Pnma", "property": "formation and cohesive energy", "units": {"formation energy": "eV per atom", "cohesive energy": "eV per atom"}, "notes": ["The measured volume is a single paper's, mostly at room temperature, and other papers' can differ from it by 1 or 2%.", "These energies are for 0 K, without zero-point motion, and without spin–orbit coupling unless their method names it.", "The starting structure is a measured one from the Crystallography Open Database, with 20 atoms in the primitive cell.", "A method without structure_from relaxed the crystal itself. Its time sums all of its runs on this crystal, with any search of magnetic orders. A method with structure_from starts from that ground state, whose runs its time leaves out, and so does one with relaxed_again_from, which then relaxes the crystal by its own method. Runs on elements and free atoms, which many crystals share, are mostly left out too. Machines differ, so like runs' times can differ severalfold. K-points are counted before symmetry."], "caution": "Some of these results are doubtful; see the notes after them.", "calculated": {"the local density approximation": [{"method": "LDA", "program": "our DFT code", "notes": ["Its PAW files were made for PBE, and in tests two programs' LDA formation energies typically differed by 0.01 eV per atom, and by 0.02 in oxides."], "caution": "Some of these results are doubtful; see the notes after them.", "values": {"formation energy": -1.276}, "vCPU_hours": 0.37, "longest_run": "Our DFT code, LDA relaxation (20 atoms, 18 k-points, 10 steps): 78 s on 4 vCPUs (AMD EPYC)"}], "GGAs": [{"method": "AM05", "program": "VASP 6.6.1", "values": {"formation energy": -1.281}}, {"method": "BLYP", "program": "our DFT code", "values": {"formation energy": -1.4}, "vCPU_hours": 0.49, "longest_run": "Our DFT code, BLYP relaxation (20 atoms, 18 k-points, 11 steps): 88 s on 4 vCPUs (AMD EPYC)"}, {"method": "PBE", "program": "VASP 6.6.1", "values": {"formation energy": -1.328}}, {"method": "PBE", "program": "our DFT code", "values": {"formation energy": -1.328}, "vCPU_hours": 0.94, "longest_run": "Our DFT code, PBE relaxation (20 atoms, 18 k-points, 9 steps): 2.5 min on 4 vCPUs (Intel Xeon)"}, {"method": "PBEsol", "program": "our DFT code", "values": {"formation energy": -1.286}, "vCPU_hours": 0.34, "longest_run": "Our DFT code, PBEsol relaxation (20 atoms, 18 k-points, 8 steps): 66 s on 4 vCPUs (AMD EPYC)"}, {"method": "PBEsol", "program": "VASP 6.6.1", "values": {"formation energy": -1.286}}, {"method": "revPBE", "program": "our DFT code", "values": {"formation energy": -1.325}, "vCPU_hours": 0.56, "longest_run": "Our DFT code, revPBE relaxation (20 atoms, 18 k-points, 10 steps): 82 s on 4 vCPUs (AMD EPYC)"}, {"method": "RPBE", "program": "our DFT code", "values": {"formation energy": -1.332}, "vCPU_hours": 0.62, "longest_run": "Our DFT code, RPBE relaxation (20 atoms, 18 k-points, 9 steps): 2.2 min on 4 vCPUs (Intel Xeon)"}], "GGAs with dispersion forces": [{"method": "BEEF-vdW", "program": "VASP 6.6.1", "values": {"formation energy": -1.387}}, {"method": "optB86b-vdW", "program": "VASP 6.6.1", "caution": "Some of these results are doubtful; see the notes after them.", "values": {"formation energy": -1.332}}, {"method": "optB88-vdW", "program": "VASP 6.6.1", "caution": "Some of these results are doubtful; see the notes after them.", "values": {"formation energy": -1.368}}, {"method": "PBE+D3", "program": "our DFT code", "values": {"formation energy": -1.321}, "vCPU_hours": 0.91, "longest_run": "Our DFT code, PBE+D3 relaxation (20 atoms, 18 k-points, 9 steps): 5.3 min on 4 vCPUs (Intel Xeon)"}, {"method": "rev-vdW-DF2", "program": "VASP 6.6.1", "caution": "Some of these results are doubtful; see the notes after them.", "values": {"formation energy": -1.327}}, {"method": "revPBE+D3", "program": "our DFT code", "values": {"formation energy": -1.322}, "vCPU_hours": 0.36, "longest_run": "Our DFT code, revPBE+D3 relaxation (20 atoms, 18 k-points, 9 steps): 83 s on 4 vCPUs (AMD EPYC)"}, {"method": "rVV10", "program": "VASP 6.6.1", "caution": "Some of these results are doubtful; see the notes after them.", "values": {"formation energy": -1.323}}, {"method": "vdW-DF-cx", "program": "VASP 6.6.1", "values": {"formation energy": -1.315}}, {"method": "vdW-DF2", "program": "VASP 6.6.1", "caution": "Some of these results are doubtful; see the notes after them.", "values": {"formation energy": -1.422}}, {"method": "vdW-DF3-opt2", "program": "VASP 6.6.1", "caution": "Some of these results are doubtful; see the notes after them.", "values": {"formation energy": -1.319}}], "meta-GGAs": [{"method": "LAK", "program": "VASP 6.6.1", "caution": "Some of these results are doubtful; see the notes after them.", "values": {"formation energy": -1.523}}, {"method": "MS2", "program": "VASP 6.6.1", "values": {"formation energy": -1.339}}, {"method": "revTPSS", "program": "VASP 6.6.1", "notes": ["In our tests this functional took one or more elements, which it isn't run on, to energies that seem too low by over 0.1 eV per atom. A compound could do the same."], "values": {"formation energy": -1.353}}, {"method": "r²SCAN", "program": "our DFT code", "values": {"formation energy": -1.498, "cohesive energy": 3.0}, "vCPU_hours": 0.61, "longest_run": "Our DFT code, r²SCAN relaxation (20 atoms, 8 k-points, 7 steps): 66 s on 4 vCPUs (AMD EPYC)"}, {"method": "r²SCAN", "program": "VASP 6.6.1", "values": {"formation energy": -1.499, "cohesive energy": 2.99}}, {"method": "r²SCAN", "program": "ABINIT 10.8.3", "values": {"formation energy": -1.498}}, {"method": "r²SCAN+D3", "program": "our DFT code", "values": {"formation energy": -1.49}, "vCPU_hours": 0.7, "longest_run": "Our DFT code, r²SCAN+D3 relaxation (20 atoms, 8 k-points, 7 steps): 1.7 min on 4 vCPUs (Intel Xeon)"}, {"method": "r²SCAN+D4", "program": "our DFT code", "values": {"formation energy": -1.484}, "vCPU_hours": 0.69, "longest_run": "Our DFT code, r²SCAN+D4 single point (20 atoms, 18 k-points, spin-polarised): 1.8 min on 4 vCPUs (Intel Xeon)"}, {"method": "r²SCAN+rVV10", "program": "our DFT code", "values": {"formation energy": -1.478, "cohesive energy": 3.14}, "vCPU_hours": 1.2, "longest_run": "Our DFT code, r²SCAN+rVV10 relaxation (20 atoms, 18 k-points, 9 steps): 72 s on 16 vCPUs (AMD EPYC)"}, {"method": "r²SCAN-L", "program": "VASP 6.6.1", "notes": ["In our tests this functional took one or more elements, which it isn't run on, to energies that seem too low by over 0.1 eV per atom. A compound could do the same."], "values": {"formation energy": -1.455}}, {"method": "SCAN", "program": "VASP 6.6.1", "values": {"formation energy": -1.431}}, {"method": "r²SCAN+rVV10, corrected for spin–orbit coupling", "program": "our DFT code", "structure_from": "r²SCAN+rVV10", "spin_orbit_shift_from": {"formation energy": "r²SCAN+rVV10+SOC in our DFT code"}, "values": {"formation energy": -1.421}, "vCPU_hours": 3.4, "longest_run": "Our DFT code, r²SCAN+rVV10+SOC single point with band energies (20 atoms, 8 k-points, with a search for the band edges over many further k-points): 12 min on 16 vCPUs (AMD EPYC)"}, {"method": "r²SCAN, corrected for spin–orbit coupling", "program": "our DFT code", "structure_from": "r²SCAN", "spin_orbit_shift_from": {"formation energy": "r²SCAN+SOC in our DFT code"}, "values": {"formation energy": -1.441}, "vCPU_hours": 3.5, "longest_run": "Our DFT code, r²SCAN+SOC single point with band energies (20 atoms, 8 k-points, with a search for the band edges over many further k-points): 12 min on 16 vCPUs (AMD EPYC)"}], "hybrid functionals": [{"method": "B3LYP", "program": "our DFT code", "values": {"formation energy": -1.502}, "vCPU_hours": 7.2, "longest_run": "Our DFT code, B3LYP relaxation (20 atoms, 8 k-points, 6 steps): 20 min on 16 vCPUs (Intel Xeon)"}, {"method": "HSE06", "program": "our DFT code", "values": {"formation energy": -1.423}, "vCPU_hours": 6.7, "longest_run": "Our DFT code, HSE06 relaxation (20 atoms, 8 k-points, 7 steps): 20 min on 16 vCPUs (AMD EPYC)"}, {"method": "HSE06", "program": "VASP 6.6.1", "values": {"formation energy": -1.431}}, {"method": "HSE06+D3", "program": "our DFT code", "values": {"formation energy": -1.425}, "vCPU_hours": 4.8, "longest_run": "Our DFT code, HSE06+D3 relaxation (20 atoms, 8 k-points, 5 steps): 11 min on 16 vCPUs (Intel Xeon)"}, {"method": "HSEsol", "program": "our DFT code", "values": {"formation energy": -1.404}, "vCPU_hours": 4.2, "longest_run": "Our DFT code, HSEsol relaxation (20 atoms, 8 k-points, 7 steps): 11 min on 16 vCPUs (AMD EPYC)"}, {"method": "PBE0", "program": "our DFT code", "values": {"formation energy": -1.439}, "vCPU_hours": 3.7, "longest_run": "Our DFT code, PBE0 relaxation (20 atoms, 8 k-points, 6 steps): 8.3 min on 16 vCPUs (AMD EPYC)"}, {"method": "r²SCAN0", "program": "our DFT code", "values": {"formation energy": -1.547}, "vCPU_hours": 2.7, "longest_run": "Our DFT code, r²SCAN0 relaxation (20 atoms, 8 k-points, 4 steps): 6.6 min on 16 vCPUs (AMD EPYC)"}, {"method": "r²SCANh", "program": "our DFT code", "values": {"formation energy": -1.521}, "vCPU_hours": 1.8, "longest_run": "Our DFT code, r²SCANh relaxation (20 atoms, 8 k-points, 2 steps): 3.0 min on 16 vCPUs (AMD EPYC)"}, {"method": "HSE06, corrected for spin–orbit coupling", "program": "our DFT code", "structure_from": "HSE06", "spin_orbit_shift_from": {"formation energy": "r²SCAN+SOC in our DFT code"}, "values": {"formation energy": -1.365}, "vCPU_hours": 6.4, "longest_run": "Our DFT code, r²SCAN+SOC single point with band energies (20 atoms, 8 k-points, with a search for the band edges over many further k-points): 15 min on 16 vCPUs (AMD EPYC)"}]}, "without_a_value": [{"methods": ["OFR2 in VASP"], "why": "Our set-up doesn't run it."}], "notes_on_the_results": {"notes_on_several_methods": [{"methods": ["LDA", "optB86b-vdW", "optB88-vdW", "rev-vdW-DF2", "rVV10", "vdW-DF2", "vdW-DF3-opt2", "LAK"], "note": "Its relaxation moved far from the starting structure, so its bonding may differ from the real crystal's."}]}}